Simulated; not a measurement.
{"formula": "K4PaTa3O12", "space_group": "Im-3m", "property": "effective masses", "method": {"name": "r²SCAN without spin–orbit coupling or phonons, as the bare bands' conductivity masses, averaged over each edge's carriers at 300 K", "program": "The DFT code and BoltzTraP2 26.3.1"}, "notes": ["The distance to the next band is the least at one k-point, among the states within 0.1 eV of the edge.", "The calculated cell is nearly 4 copies of a smaller one. That folds the bands, so the next band can be the same one, brought from another wavevector.", "In reality an actinide's 5f bands are much changed by spin–orbit coupling and by correlation, which are left out, so the figures for any edge that is made of them are only a rough guide.", "The remaining notes are on the crystal's structure and ground state.", "Few compounds of Pa have been made, so a missing competing phase is likelier than usual.", "Where empty 5f levels set the gap, that in r²SCAN can be far narrower than a hybrid functional's, and we haven't tested it against measurement.", "With spin–orbit coupling a gap in r²SCAN is usually too narrow, so it needn't be nearer the real one than the gap without."], "caution": "Some of these results are doubtful; see the notes after them.", "structure": {"cell": {"a": 8.171}, "sites": [["K", "8c", 0.25, 0.25, 0.25], ["Pa", "2a", 0, 0, 0], ["Ta", "6b", 0, 0.5, 0.5], ["O", "12d", 0.25, 0, 0.5], ["O", "12e", 0.2618, 0, 0]], "relaxed_in": "r²SCAN", "starting_structure": "a calculated one from the Alexandria database"}, "values": {"electron_mass_mₑ": 0.79, "electron_density_of_states_mass_mₑ": 2.5, "effective_density_of_conduction_states_at_300_K_per_cm3": 1e+20, "distance_to_the_next_conduction_band_eV": 0.0, "hole_mass_mₑ": 3.6, "hole_density_of_states_mass_mₑ": 12, "effective_density_of_valence_states_at_300_K_per_cm3": 1e+21, "distance_to_the_next_valence_band_eV": 0.0}, "ground_state": {"method": "r²SCAN", "program": "dft", "energy_above_hull_meV_per_atom": 33, "magnetic_order": "none"}, "notes_on_the_results": {"notes": ["Three bands meet at the conduction bottom, to within 5 meV.", "Three bands meet at the valence top, to within 5 meV."], "on_the_method": {"known_error": "We have no test on bands as narrow as its holes', whose masses depend strongly on the functional, and whose real carriers often hop as small polarons."}}, "run_times": {"this_property": ["r²SCAN single point with band energies, 2 runs (20 atoms, 32 k-points): 12 s (bands at 1 k-point) and 14 s (bands at 16 k-points) on 4 vCPUs (Intel Xeon).", "r²SCAN single point with band energies, 5 runs (20 atoms, 32 k-points): from 11 s (bands at 80 k-points) to 42 s (bands at 320 k-points) on 16 vCPUs (Intel Xeon), summing to 2.1 min.", "BoltzTraP2, band interpolation and Boltzmann transport (20 atoms, 10 bands, 377 irreducible k-points): 10 s on 4 vCPUs (Intel Xeon).", "Together these used 36 vCPU-minutes."]}}